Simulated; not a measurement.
{"material": "amorphous SiO₂/largely crystalline HfO₂ with an oxide layer of 75% Dy and 25% Ce", "family": "dipole layers between amorphous silica and largely crystalline hafnia", "design": {"dopant": "Ce", "codopant": "Dy", "share": 75}, "added_cations_1e14_per_cm2": {"Ce": 1.81, "Dy": 5.44}, "method": "Learned potentials made this structure. NEP89 quenched the two films, and PET-MAD relaxed them, and then, with every mass set to 25 u, melted the middle of the stack at 5000 K, held it at 3200 K for 4.5 ps, cooled it to 1400 K in 9 ps and then to 100 K, and relaxed it. r²SCAN in our DFT code at 500 eV (PAW, Γ point, dipole correction) then relaxed it for up to 12 steps, towards 0.12 eV/Å. Atoms tagged 0 stayed where the potentials put them, and those tagged 2 moved as one body. The undoped stacks' and crystalline oxides' values were calculated beforehand in our DFT code, with the same PAW files. A threshold shift is the vacuum step of a blank, which is the same stack with a layer of HfO₂, less this stack's. The learned potential is poor for open 4f shells, so it melted Y in place of Dy, and only the DFT relaxation tells the two apart. There Dy is trivalent, with its 4f electrons held in the core, so their levels are left out of the gap.", "check_against_measurements": "This method missed its check: for six elements, differences between mean shifts were 0.32 V off, where 0.25 was allowed and predicting no change gives 0.44. That supports a large change's direction, and not its size. The other quantities are unchecked. No measured shift was compared for Ce. Measured with Dy alone, in other stacks: about −0.25 V from a 1 nm cap, of which an unknown share reached the interface (Van Elshocht et al., Journal of Vacuum Science and Technology B 27, 209, 2009).", "limits": "There is no silicon channel, gate metal or fixed charge, and the layer was put at the interface by hand. The potentials have no explicit long-range electrostatics. PET-MAD's energies favour large dipoles more than r²SCAN's do, so it probably exaggerates differences between layers. The slab's free faces can set its gap. The melt's height is fixed by an assumed volume for each oxide, which the added thickness mostly repeats.", "note": "This is one small glass. Its step scatters from glass to glass by 0.6 to 1.2 V, depending on the layer, so only the mean of many is a prediction. A state's shares are as our DFT code divides it among the atoms, and another division would give other shares.", "caution": "Some of these results are doubtful; see the notes after them.", "zero_of_the_shifts": "The blank only adds HfO₂ to HfO₂, which should shift nothing, yet its vacuum step lies 0.26 ± 0.05 V from that of the stack with no layer, for an unknown cause. So the zero of these shifts is unsure by about that much, and those from the blank were mostly more negative than the measured ones.", "threshold_shift_of_all_cells_V": {"mean": -0.515, "standard_error": 0.065, "cells": 123, "mean_from_the_stack_with_no_layer": -0.246}, "r2SCAN": {"vacuum_step_hafnia_less_silica_eV": 0.598, "slab_gap_eV": 0.853, "highest_filled_state_shares": {"O": 0.94, "Si": 0.02, "Hf": 0.02, "Ce": 0.01, "Dy": 0.02}, "lowest_empty_state_shares": {"O": 0.03, "Si": 0.0, "Hf": 0.0, "Ce": 0.97, "Dy": 0.0}, "threshold_shift_V": -1.564, "largest_force_left_eV_per_angstrom": 0.112, "dopants": {"Ce": {"effective_coordination_number": 2.86, "oxygen_bond_angstrom": 2.046, "share_of_its_oxygens_on_Si": 0.5, "share_of_its_oxygens_on_Hf": 0.17}, "Dy": {"effective_coordination_number": 5.53, "oxygen_bond_angstrom": 2.261, "share_of_its_oxygens_on_Si": 0.43, "share_of_its_oxygens_on_Hf": 0.57}}, "Si_O_Si_bridges": 42, "oxygens_on_one_Si": 12, "O_O_bonds": 0}, "HSE06_on_that_structure": {"vacuum_step_hafnia_less_silica_eV": 0.573, "slab_gap_eV": 2.559}, "structure_from_the_learned_potentials": {"cell_angstrom": [10.5, 10.5, 29.0], "elements": "O Si Si Si O O O Si O O O O O O O Si O O Si Si O O Si O O Si O O Si O Si O Si O Si O O O Si O O O O O Si Si O O O Si O O O O Si O O Si O O O O O Si O Si O Si Si Si O O O O Hf O O O Hf Hf O Hf O Hf Hf O O Hf O O O O Hf O O O O Hf Hf O O O Hf O O Hf O O O O Hf O Hf Hf O O Hf Hf Hf O O O O O O O O O Hf O O Hf Hf Hf Hf O O O O Hf O O O O O O O Ce Dy Dy O O O Dy O Dy O Dy O Dy O O O O Ce", "tags": "000101011001010100111011011100010111100000010000100101010111101011000101121212111112222212121112122222221121222112121211212212111121221211222111111111111111111111111", "positions_angstrom": [[7.743, 0.365, 5.45], [9.655, 6.299, 8.068], [7.18, 1.645, 6.325], [9.273, 5.84, 10.879], [1.966, 5.513, 5.652], [2.948, 4.051, 9.586], [10.245, 7.582, 7.283], [2.297, 9.278, 10.198], [2.236, 0.334, 10.66], [6.762, 8.245, 5.255], [7.498, 1.3, 7.903], [10.102, 1.185, 10.685], [8.402, 5.485, 7.418], [7.312, 8.395, 11.992], [0.429, 5.288, 7.99], [9.486, 1.272, 12.286], [3.124, 0.401, 6.676], [3.268, 7.054, 7.414], [7.859, 7.228, 13.034], [2.979, 3.43, 11.096], [9.393, 4.376, 10.228], [9.973, 4.476, 5.698], [4.035, 7.126, 10.794], [4.853, 6.825, 12.121], [5.882, 6.712, 7.242], [1.391, 7.106, 11.763], [8.038, 6.003, 11.919], [7.471, 10.197, 9.956], [1.796, 0.036, 7.546], [5.55, 1.588, 6.125], [4.544, 6.226, 8.001], [9.101, 7.248, 14.012], [3.195, 3.532, 8.092], [9.219, 6.796, 9.541], [1.4, 1.337, 14.327], [10.477, 1.488, 13.496], [3.204, 4.441, 12.3], [1.057, 1.199, 8.44], [6.973, 10.341, 8.452], [4.412, 6.795, 5.116], [4.245, 4.676, 7.618], [9.366, 8.758, 5.264], [4.045, 2.17, 8.201], [6.528, 3.509, 10.314], [7.913, 9.271, 5.844], [8.308, 4.665, 6.02], [7.144, 5.593, 5.217], [2.264, 9.379, 8.591], [2.055, 2.769, 14.43], [2.872, 6.86, 5.836], [5.365, 10.351, 8.094], [4.841, 6.564, 9.535], [7.734, 9.245, 7.493], [3.778, 8.781, 10.695], [6.051, 6.814, 5.631], [1.5, 2.713, 10.961], [7.751, 3.126, 5.994], [7.4, 9.952, 11.63], [1.075, 4.745, 16.094], [2.542, 6.544, 10.738], [0.122, 6.142, 11.693], [1.903, 3.441, 7.08], [3.402, 3.801, 19.339], [0.908, 4.65, 6.557], [1.098, 8.549, 10.992], [4.962, 7.487, 13.602], [0.64, 10.018, 6.575], [0.274, 8.526, 6.084], [4.538, 0.976, 7.243], [1.118, 1.402, 10.126], [1.712, 7.989, 5.446], [8.804, 10.322, 12.344], [1.076, 2.273, 18.126], [1.976, 5.781, 22.063], [10.227, 2.336, 19.601], [9.949, 2.285, 21.856], [8.395, 2.281, 18.839], [1.977, 9.281, 22.066], [4.442, 2.143, 19.791], [4.308, 5.777, 19.596], [3.428, 1.948, 16.978], [10.022, 5.926, 19.76], [2.24, 0.191, 13.5], [3.442, 9.28, 23.463], [6.107, 0.537, 22.361], [7.222, 2.288, 22.064], [4.694, 5.786, 21.879], [6.107, 7.535, 22.362], [6.136, 4.43, 14.02], [4.737, 0.534, 23.836], [5.903, 9.037, 18.204], [7.552, 4.037, 23.88], [10.022, 9.122, 19.725], [3.388, 0.429, 19.359], [8.492, 5.071, 18.899], [7.219, 9.286, 22.066], [3.96, 4.289, 16.047], [3.442, 2.279, 23.463], [8.699, 2.285, 23.444], [9.991, 7.535, 23.811], [7.551, 0.538, 23.879], [9.948, 5.784, 21.856], [3.441, 5.78, 23.461], [4.694, 9.285, 21.88], [0.802, 7.558, 20.262], [2.143, 0.452, 17.556], [2.294, 7.529, 23.88], [6.416, 0.877, 16.157], [2.294, 4.03, 23.879], [4.738, 7.531, 23.837], [0.862, 0.53, 22.344], [5.772, 5.792, 18.235], [1.908, 7.667, 17.908], [0.862, 4.03, 22.342], [2.807, 5.792, 18.092], [2.294, 0.53, 23.884], [6.996, 3.878, 18.54], [8.699, 5.784, 23.444], [2.408, 3.88, 17.339], [0.478, 4.11, 20.193], [9.992, 4.032, 23.812], [0.041, 6.75, 18.02], [9.99, 0.535, 23.812], [4.738, 4.034, 23.838], [5.868, 7.49, 20.254], [4.695, 2.287, 21.88], [3.413, 7.702, 19.484], [5.88, 0.494, 20.243], [4.661, 9.241, 19.741], [3.079, 9.215, 16.979], [1.977, 2.279, 22.066], [7.291, 7.559, 18.569], [0.862, 7.531, 22.342], [8.698, 9.284, 23.444], [5.223, 2.378, 15.998], [7.221, 5.785, 22.065], [5.837, 4.006, 20.24], [0.915, 9.448, 18.323], [7.552, 7.535, 23.878], [6.107, 4.036, 22.362], [9.947, 9.285, 21.856], [5.664, 2.258, 18.267], [0.249, 0.529, 20.25], [4.902, 1.938, 14.018], [1.245, 0.476, 15.725], [6.711, 3.795, 16.556], [1.297, 7.529, 15.972], [5.954, 3.189, 12.558], [2.582, 4.928, 14.347], [7.057, 0.47, 18.092], [4.135, 2.304, 11.287], [8.512, 9.367, 18.438], [6.519, 7.149, 14.017], [4.132, 0.425, 12.489], [4.141, 6.714, 14.766], [5.924, 5.731, 15.884], [4.462, 9.006, 13.627], [2.482, 8.858, 14.815], [8.344, 2.406, 12.086], [9.929, 6.438, 15.937], [1.912, 7.204, 13.261], [7.771, 6.828, 16.765], [6.233, 0.443, 12.026], [8.694, 7.471, 20.045], [8.216, 2.745, 9.849]]}, "structure_after_r2SCAN": {"cell_angstrom": [10.5, 10.5, 29.0], "elements": "O Si Si Si O O O Si O O O O O O O Si O O Si Si O O Si O O Si O O Si O Si O Si O Si O O O Si O O O O O Si Si O O O Si O O O O Si O O Si O O O O O Si O Si O Si Si Si O O O O Hf O O O Hf Hf O Hf O Hf Hf O O Hf O O O O Hf O O O O Hf Hf O O O Hf O O Hf O O O O Hf O Hf Hf O O Hf Hf Hf O O O O O O O O O Hf O O Hf Hf Hf Hf O O O O Hf O O O O O O O Ce Dy Dy O O O Dy O Dy O Dy O Dy O O O O Ce", "tags": "000101011001010100111011011100010111100000010000100101010111101011000101121212111112222212121112122222221121222112121211212212111121221211222111111111111111111111111", "positions_angstrom": [[7.743, 0.365, 5.45], [9.655, 6.299, 8.068], [7.18, 1.645, 6.325], [9.123, 5.802, 10.833], [1.966, 5.513, 5.652], [2.921, 4.0, 9.592], [10.245, 7.582, 7.283], [2.13, 9.215, 10.192], [1.968, 0.238, 10.719], [6.762, 8.245, 5.255], [7.498, 1.3, 7.903], [9.915, 1.192, 10.624], [8.402, 5.485, 7.418], [7.128, 8.327, 11.969], [0.429, 5.288, 7.99], [9.292, 1.223, 12.23], [3.124, 0.401, 6.676], [3.268, 7.054, 7.414], [7.628, 7.131, 13.002], [2.866, 3.322, 11.079], [9.203, 4.358, 10.12], [9.973, 4.476, 5.698], [3.885, 7.058, 10.792], [4.67, 6.733, 12.124], [5.882, 6.712, 7.242], [1.24, 6.986, 11.701], [7.858, 5.954, 11.828], [7.388, 10.183, 9.966], [1.796, 0.036, 7.546], [5.55, 1.588, 6.125], [4.544, 6.226, 8.001], [8.884, 7.123, 13.957], [3.195, 3.532, 8.092], [9.175, 6.801, 9.523], [1.161, 1.176, 14.297], [10.282, 1.448, 13.423], [3.139, 4.278, 12.322], [1.057, 1.199, 8.44], [6.973, 10.341, 8.452], [4.412, 6.795, 5.116], [4.245, 4.676, 7.618], [9.366, 8.758, 5.264], [4.045, 2.17, 8.201], [6.28, 3.494, 10.288], [7.913, 9.271, 5.844], [8.308, 4.665, 6.02], [7.144, 5.593, 5.217], [2.264, 9.379, 8.591], [1.87, 2.586, 14.394], [2.872, 6.86, 5.836], [5.365, 10.351, 8.094], [4.768, 6.578, 9.542], [7.734, 9.245, 7.493], [3.587, 8.709, 10.744], [6.051, 6.814, 5.631], [1.353, 2.696, 10.906], [7.751, 3.126, 5.994], [7.225, 9.885, 11.629], [0.707, 4.523, 15.971], [2.417, 6.416, 10.701], [-0.015, 5.995, 11.656], [1.903, 3.441, 7.08], [2.921, 3.578, 19.291], [0.908, 4.65, 6.557], [0.924, 8.393, 10.871], [4.736, 7.364, 13.622], [0.64, 10.018, 6.575], [0.274, 8.526, 6.084], [4.538, 0.976, 7.243], [0.96, 1.367, 10.117], [1.712, 7.989, 5.446], [8.636, 10.268, 12.313], [0.578, 2.077, 18.076], [1.452, 5.553, 22.005], [9.718, 2.121, 19.56], [9.425, 2.058, 21.798], [7.895, 2.002, 18.794], [1.453, 9.054, 22.008], [3.946, 1.915, 19.744], [3.866, 5.554, 19.549], [2.952, 1.741, 16.991], [9.56, 5.68, 19.704], [1.99, 0.009, 13.498], [2.919, 9.052, 23.405], [5.583, 0.309, 22.303], [6.698, 2.06, 22.006], [4.17, 5.558, 21.821], [5.583, 7.307, 22.303], [5.972, 4.39, 13.958], [4.214, 0.306, 23.778], [5.41, 8.802, 18.152], [7.029, 3.809, 23.822], [9.526, 8.906, 19.67], [2.872, 0.212, 19.341], [8.081, 4.747, 18.85], [6.696, 9.059, 22.008], [3.575, 4.099, 16.026], [2.918, 2.052, 23.405], [8.175, 2.057, 23.386], [9.468, 7.308, 23.752], [7.027, 0.31, 23.821], [9.424, 5.557, 21.798], [2.917, 5.552, 23.403], [4.17, 9.058, 21.822], [0.303, 7.348, 20.187], [1.63, 0.246, 17.574], [1.77, 7.302, 23.821], [5.861, 0.585, 16.116], [1.771, 3.802, 23.821], [4.214, 7.304, 23.778], [0.339, 0.303, 22.286], [5.352, 5.558, 18.185], [1.465, 7.438, 17.892], [0.338, 3.802, 22.283], [2.395, 5.572, 18.024], [1.77, 0.302, 23.826], [6.535, 3.626, 18.507], [8.175, 5.556, 23.385], [1.976, 3.657, 17.303], [0.011, 3.876, 20.147], [9.469, 3.804, 23.754], [-0.35, 6.432, 17.949], [9.466, 0.307, 23.754], [4.214, 3.806, 23.779], [5.374, 7.257, 20.189], [4.171, 2.059, 21.822], [2.924, 7.463, 19.469], [5.373, 0.261, 20.17], [4.159, 9.017, 19.681], [2.643, 9.028, 17.018], [1.453, 2.051, 22.007], [6.813, 7.337, 18.517], [0.338, 7.304, 22.283], [8.174, 9.057, 23.386], [4.759, 2.145, 16.032], [6.697, 5.558, 22.006], [5.344, 3.785, 20.18], [0.394, 9.21, 18.229], [7.028, 7.307, 23.82], [5.583, 3.808, 22.304], [9.424, 9.057, 21.798], [5.189, 2.03, 18.223], [-0.229, 0.314, 20.168], [4.611, 1.836, 13.976], [0.882, 0.311, 15.668], [6.273, 3.526, 16.513], [0.96, 7.288, 15.913], [5.668, 3.081, 12.59], [2.3, 4.783, 14.349], [6.568, 0.223, 18.051], [3.941, 2.121, 11.239], [8.022, 9.137, 18.393], [6.303, 7.054, 14.001], [3.912, 0.27, 12.529], [3.894, 6.549, 14.743], [5.612, 5.516, 15.872], [4.218, 8.875, 13.679], [2.194, 8.681, 14.843], [8.126, 2.344, 12.063], [9.595, 6.19, 15.871], [1.741, 7.111, 13.197], [7.396, 6.578, 16.742], [6.029, 0.338, 12.015], [8.218, 7.214, 19.952], [7.964, 2.751, 9.895]]}, "notes_on_the_results": {"known_limit": "Where our DFT code holds a lanthanide's 4f shell in the core, it uses pslibrary's PAW files with an added f projector. That projector was set by agreement with VASP, so a repeat in VASP isn't wholly independent. "}, "run_times": ["melt and quench of 2 cells with the learned potential PET-MAD, 64 runs (165 atoms): 2,135 to 6,013 s each on 4 vCPUs (AMD EPYC, Intel Xeon).", "r²SCAN relaxation in our DFT code, 128 runs (165 atoms): 300 to 4,334 s each on 16 vCPUs (AMD EPYC, Intel Xeon).", "HSE06 single point in our DFT code, 4 runs (165 atoms): 596 to 1,143 s each on 16 vCPUs (AMD EPYC, Intel Xeon)."]}